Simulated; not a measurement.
{"material": "Ta(110) on SiC(110) (zinc blende structure)", "family": "metal films on ceramics with which they would react", "design": {"metal": "Ta(110)", "substrate": "SiC(110)"}, "interface": "Ta(110) on SiC(110) (zinc blende structure)", "metal_structure": "bcc", "model": "A clean film on a clean face, at 0 K. It is strained to a common cell with at least six of its atoms to a layer, and never to a smaller one or a multiple of that, even where the two lattices match, so it usually meets the face at many different sites. The work of adhesion is the work to part them, or twice the metal's surface energy if that is less. The contact angle follows from it by the Young–Dupré equation.", "method": "r²SCAN+rVV10 with PAW at 450 eV, in the DFT code. The learned potential PET-MAD searched for the face's reconstruction and the film's placing, and DFT relaxed the lowest that it found, with the ceramic's lower half held and the film's outer layers rigid. There is no dipole correction. Each material's crystal and surface energy, and an insulator's band edges, were calculated once beforehand, and aren't among this design's timed runs.", "check_against_measurements": {"summary": "This method failed its check. On 45 pairs that would react, changes in the work of adhesion were 1.3 J/m² from those of liquid drops, mostly read at second hand, where 0.45 was allowed and predicting none gives 0.94. Under half of the large changes had the right sign. The drops' works were divided by 0.78, for temperature. A real drop lies on the products of its reaction, while this film lies on the unreacted crystal. The angle was not scored, and the height and any barrier are unchecked.", "properties": {}}, "warnings": ["A barrier below about 1 eV may be no barrier at all, since r²SCAN's Fermi level stops near its own conduction edge, which lies up to 0.8 eV below HSE06's."], "work_of_adhesion_J_per_m2": 4.19, "work_to_part_J_per_m2": 4.19, "work_to_part_before_sides_relax_J_per_m2": 5.33, "work_to_part_by_PET_MAD_J_per_m2": 3.68, "given_back_as_sides_relax_J_per_m2": {"film": 0.21, "ceramic": 0.93}, "contact_angle_degrees": 62, "metal_surface_energy_J_per_m2": 2.86, "ceramic_surface_energy_mean_of_both_faces_J_per_m2": 3.4, "first_layer_above_highest_ceramic_atom_angstrom": 1.89, "first_layer_to_nearest_ceramic_atom": {"Ta–C": {"least_angstrom": 2.12, "mean_angstrom": 2.49, "film_atoms": 11, "film_atoms_near_the_least": 7, "near_means_within_angstrom": 0.35}, "Ta–Si": {"least_angstrom": 2.42, "mean_angstrom": 2.69, "film_atoms": 11, "film_atoms_near_the_least": 8, "near_means_within_angstrom": 0.35}}, "in_the_top_angstrom_of_a_cell_of_the_bare_face": "1 C and 1 Si", "area_angstrom2": 80.3, "film_principal_strains": [-0.0247, -0.0247], "angle_as_laid_between_film_shortest_in_plane_bond_and_face_shortest_repeat_degrees": 25.2, "k_mesh": [5, 2, 1], "electron_barrier_with_HSE06_edges_eV": 0.53, "ceramic_HSE06_gap_on_its_mesh_eV": 2.22, "barrier_range_over_the_middle_atoms_eV": 0.35, "barrier_definition": "The bulk's HSE06 conduction edge, lined up on the electrostatic potential at the slab's middle atoms, less the slab's r²SCAN+rVV10 Fermi level. The range is the span of those atoms' line-ups. That span is between single sites of a thin, relaxed slab, and isn't the mean's error. In 173 test designs the innermost atoms alone moved the mean by at most about 0.25 eV.", "bulk_HSE06_and_r2SCAN_edges_seconds_on_16_CPUs": 9, "structure_relaxed_by_PET_MAD": {"cell_angstrom": [[3.077, 4.352, 0.0], [-12.308, 8.703, 0.0], [0.0, 0.0, 27.978]], "elements": ["C", "C", "C", "C", "C", "C", "Si", "Si", "Si", "Si", "Si", "Si", "C", "C", "C", "C", "C", "C", "Si", "Si", "Si", "Si", "Si", "Si", "C", "C", "C", "C", "C", "C", "Si", "Si", "Si", "Si", "Si", "Si", "C", "C", "C", "C", "C", "C", "Si", "Si", "Si", "Si", "Si", "Si", "C", "C", "C", "C", "C", "C", "Si", "Si", "Si", "Si", "Si", "Si", "C", "C", "C", "C", "C", "C", "Si", "Si", "Si", "Si", "Si", "Si", "Ta", "Ta", "Ta", "Ta", "Ta", "Ta", "Ta", "Ta", "Ta", "Ta", "Ta", "Ta", "Ta", "Ta", "Ta", "Ta", "Ta", "Ta", "Ta", "Ta", "Ta", "Ta", "Ta", "Ta", "Ta", "Ta", "Ta", "Ta", "Ta", "Ta", "Ta", "Ta", "Ta", "Ta", "Ta", "Ta", "Ta", "Ta", "Ta", "Ta", "Ta", "Ta", "Ta", "Ta"], "positions_angstrom": [[-10.763, 7.654, 5.5], [-4.609, 7.654, 5.5], [-7.686, 7.654, 5.5], [-4.609, 3.303, 5.5], [1.545, 3.303, 5.5], [-1.532, 3.303, 5.5], [-9.224, 8.504, 5.724], [-3.07, 8.504, 5.724], [-6.147, 8.504, 5.724], [-3.07, 4.153, 5.724], [-9.224, 12.856, 5.724], [0.007, 4.153, 5.724], [-9.228, 9.826, 7.006], [-6.15, 5.474, 7.006], [-6.15, 9.826, 7.006], [-3.073, 5.474, 7.006], [0.004, 1.123, 7.006], [0.004, 5.474, 7.006], [-7.689, 10.889, 6.974], [-4.612, 6.537, 6.974], [-7.689, 6.537, 6.974], [-1.535, 6.537, 6.974], [1.542, 2.186, 6.974], [-1.535, 2.186, 6.974], [-10.77, 7.615, 8.569], [-4.616, 7.615, 8.569], [-7.693, 7.615, 8.569], [-4.616, 3.264, 8.569], [1.538, 3.264, 8.569], [-1.539, 3.264, 8.569], [-9.231, 8.703, 8.569], [-6.154, 4.352, 8.569], [-6.154, 8.703, 8.569], [-3.077, 4.352, 8.569], [0.0, 0.0, 8.569], [0.0, 4.352, 8.569], [-9.228, 9.79, 10.128], [-6.158, 5.442, 10.074], [-6.155, 9.799, 10.136], [-3.078, 5.441, 10.109], [0.011, 1.096, 10.143], [-0.006, 5.432, 10.086], [-7.694, 10.889, 10.13], [-4.62, 6.519, 10.082], [-7.692, 6.533, 10.097], [-1.536, 6.519, 10.079], [1.554, 2.177, 10.088], [-1.548, 2.166, 10.091], [-10.766, 7.636, 11.71], [-4.608, 7.614, 11.602], [-7.69, 7.637, 11.635], [-4.605, 3.267, 11.6], [1.547, 3.321, 11.593], [-1.569, 3.256, 11.613], [-9.23, 8.717, 11.707], [-6.148, 4.324, 11.588], [-6.129, 8.701, 11.696], [-3.082, 4.364, 11.675], [0.012, 0.053, 11.744], [-0.036, 4.33, 11.612], [-9.242, 9.792, 13.249], [-6.109, 5.391, 13.052], [-6.121, 9.682, 13.306], [-3.084, 5.4, 13.24], [-0.02, 1.166, 13.379], [-0.043, 5.351, 13.12], [-7.646, 10.865, 13.244], [-4.603, 6.493, 13.108], [-7.601, 6.487, 13.104], [-1.557, 6.509, 13.097], [-10.747, 10.966, 13.074], [-1.672, 2.184, 13.155], [-5.141, 13.343, 15.157], [-5.529, 10.584, 15.374], [-2.597, 12.22, 15.258], [-7.554, 14.497, 15.355], [-7.918, 11.798, 15.704], [-9.961, 15.835, 15.434], [-10.251, 12.985, 15.176], [-12.53, 17.014, 15.148], [-9.603, 18.57, 15.248], [-15.218, 18.155, 15.143], [-12.306, 19.734, 15.274], [-3.7, 14.137, 17.745], [-3.927, 11.37, 17.684], [-4.235, 8.622, 17.666], [-6.23, 15.338, 17.81], [-6.417, 12.591, 17.787], [-8.666, 16.614, 17.731], [-8.993, 13.797, 17.753], [-11.204, 17.783, 17.653], [-11.465, 15.028, 17.716], [-13.728, 18.931, 17.65], [-13.976, 16.193, 17.66], [-5.063, 13.399, 20.148], [-5.343, 10.629, 20.148], [-2.546, 12.212, 20.148], [-7.581, 14.585, 20.148], [-7.86, 11.816, 20.148], [-10.098, 15.772, 20.148], [-10.378, 13.003, 20.148], [-12.616, 16.959, 20.148], [-9.818, 18.541, 20.148], [-15.134, 18.146, 20.148], [-12.336, 19.728, 20.148], [-3.664, 14.19, 22.478], [-3.944, 11.421, 22.478], [-4.224, 8.651, 22.478], [-6.182, 15.377, 22.478], [-6.462, 12.607, 22.478], [-8.7, 16.563, 22.478], [-8.979, 13.794, 22.478], [-11.217, 17.75, 22.478], [-11.497, 14.981, 22.478], [-13.735, 18.937, 22.478], [-14.014, 16.168, 22.478]]}, "structure_relaxed_by_DFT": {"cell_angstrom": [[3.077, 4.352, 0.0], [-12.308, 8.703, 0.0], [0.0, 0.0, 27.978]], "elements": ["C", "C", "C", "C", "C", "C", "Si", "Si", "Si", "Si", "Si", "Si", "C", "C", "C", "C", "C", "C", "Si", "Si", "Si", "Si", "Si", "Si", "C", "C", "C", "C", "C", "C", "Si", "Si", "Si", "Si", "Si", "Si", "C", "C", "C", "C", "C", "C", "Si", "Si", "Si", "Si", "Si", "Si", "C", "C", "C", "C", "C", "C", "Si", "Si", "Si", "Si", "Si", "Si", "C", "C", "C", "C", "C", "C", "Si", "Si", "Si", "Si", "Si", "Si", "Ta", "Ta", "Ta", "Ta", "Ta", "Ta", "Ta", "Ta", "Ta", "Ta", "Ta", "Ta", "Ta", "Ta", "Ta", "Ta", "Ta", "Ta", "Ta", "Ta", "Ta", "Ta", "Ta", "Ta", "Ta", "Ta", "Ta", "Ta", "Ta", "Ta", "Ta", "Ta", "Ta", "Ta", "Ta", "Ta", "Ta", "Ta", "Ta", "Ta", "Ta", "Ta", "Ta", "Ta"], "positions_angstrom": [[-10.763, 7.654, 5.5], [-4.609, 7.654, 5.5], [-7.686, 7.654, 5.5], [-4.609, 3.303, 5.5], [1.545, 3.303, 5.5], [-1.532, 3.303, 5.5], [-9.224, 8.504, 5.724], [-3.07, 8.504, 5.724], [-6.147, 8.504, 5.724], [-3.07, 4.153, 5.724], [-9.224, 12.856, 5.724], [0.007, 4.153, 5.724], [-9.228, 9.826, 7.006], [-6.15, 5.474, 7.006], [-6.15, 9.826, 7.006], [-3.073, 5.474, 7.006], [0.004, 1.123, 7.006], [0.004, 5.474, 7.006], [-7.689, 10.889, 6.974], [-4.612, 6.537, 6.974], [-7.689, 6.537, 6.974], [-1.535, 6.537, 6.974], [1.542, 2.186, 6.974], [-1.535, 2.186, 6.974], [-10.77, 7.615, 8.569], [-4.616, 7.615, 8.569], [-7.693, 7.615, 8.569], [-4.616, 3.264, 8.569], [1.538, 3.264, 8.569], [-1.539, 3.264, 8.569], [-9.231, 8.703, 8.569], [-6.154, 4.352, 8.569], [-6.154, 8.703, 8.569], [-3.077, 4.352, 8.569], [0.0, 0.0, 8.569], [0.0, 4.352, 8.569], [-9.229, 9.794, 10.132], [-6.154, 5.449, 10.075], [-6.157, 9.803, 10.132], [-3.075, 5.45, 10.108], [0.012, 1.104, 10.146], [-0.005, 5.44, 10.084], [-7.697, 10.896, 10.131], [-4.616, 6.527, 10.076], [-7.694, 6.537, 10.095], [-1.532, 6.528, 10.078], [1.554, 2.186, 10.091], [-1.546, 2.176, 10.091], [-10.767, 7.633, 11.71], [-4.598, 7.619, 11.586], [-7.688, 7.629, 11.636], [-4.602, 3.274, 11.6], [1.546, 3.33, 11.595], [-1.568, 3.273, 11.606], [-9.231, 8.71, 11.716], [-6.142, 4.33, 11.584], [-6.125, 8.692, 11.685], [-3.083, 4.378, 11.672], [0.014, 0.058, 11.752], [-0.032, 4.338, 11.611], [-9.241, 9.794, 13.257], [-6.103, 5.402, 13.052], [-6.103, 9.652, 13.298], [-3.091, 5.43, 13.248], [-0.028, 1.19, 13.394], [-0.036, 5.373, 13.113], [-7.623, 10.846, 13.234], [-4.617, 6.519, 13.092], [-7.601, 6.476, 13.098], [-1.545, 6.52, 13.091], [-10.736, 10.997, 13.088], [-1.686, 2.211, 13.138], [-5.163, 13.351, 15.184], [-5.544, 10.596, 15.347], [-2.609, 12.229, 15.229], [-7.559, 14.525, 15.356], [-7.924, 11.816, 15.63], [-9.947, 15.851, 15.386], [-10.268, 12.992, 15.18], [-12.542, 16.988, 15.155], [-9.635, 18.556, 15.249], [-15.235, 18.154, 15.15], [-12.316, 19.726, 15.243], [-3.699, 14.154, 17.722], [-3.948, 11.377, 17.674], [-4.249, 8.625, 17.667], [-6.225, 15.37, 17.783], [-6.449, 12.615, 17.746], [-8.686, 16.634, 17.715], [-9.018, 13.814, 17.732], [-11.225, 17.773, 17.647], [-11.476, 15.035, 17.707], [-13.734, 18.94, 17.659], [-13.999, 16.2, 17.651], [-5.072, 13.407, 20.067], [-5.351, 10.638, 20.067], [-2.554, 12.22, 20.067], [-7.589, 14.594, 20.067], [-7.869, 11.825, 20.067], [-10.107, 15.781, 20.067], [-10.387, 13.012, 20.067], [-12.624, 16.968, 20.067], [-9.827, 18.55, 20.067], [-15.142, 18.154, 20.067], [-12.345, 19.737, 20.067], [-3.673, 14.198, 22.397], [-3.953, 11.429, 22.397], [-4.232, 8.66, 22.397], [-6.191, 15.385, 22.397], [-6.47, 12.616, 22.397], [-8.708, 16.572, 22.397], [-8.988, 13.803, 22.397], [-11.226, 17.759, 22.397], [-11.506, 14.99, 22.397], [-13.743, 18.946, 22.397], [-14.023, 16.176, 22.397]]}, "notes_on_the_results": {"warnings": ["The ceramic's top, from which the height is taken, is at its highest C, and 0.23 Å above the bare face's. Of the atoms in its outer 1 Å, 2 of 6 C have risen by 0.13 to 0.23 Å, 6 of 6 Si have risen by 0.15 to 0.30 Å and 1 of 6 C has sunk by 0.12 Å. The rest have kept their heights within 0.1 Å.", "By PET-MAD's energies of known phases, these two would react, by 0.57 eV an atom. This is their contact before any new phase has grown."]}, "run_times": ["search of a film's placings with PET-MAD (116 atoms): 103 s on 16 vCPUs (AMD EPYC).", "r²SCAN+rVV10 relaxation of a slab, 5 runs (44 to 116 atoms): 66 to 252 s each on 16 vCPUs (AMD EPYC, Intel Xeon).", "r²SCAN+rVV10 levels of a slab (116 atoms): 60 s on 16 vCPUs (AMD EPYC)."]}